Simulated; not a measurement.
{"series": "Quadrupole couplings: pairs of H in oxygen vacancies in amorphous In–Ga–Zn oxides in which Zn is 2/3 of the cations", "what_changes": "how much of the rest is Ga, in place of In, and the rate of cooling where the members' names differ in it", "about": "These values are gathered from the members' own records, and the series may have further members that aren't given here. A pair of members is compared in the methods that have both. The methods disagree on it if two put it in opposite orders, each by more than any stated margin, and it's otherwise too close to tell if one is within that margin. Signs are counted likewise. A percentage is null where the mean size is within the margin. Agreement between methods doesn't show that they're right.", "quantities": [{"quantity": "the mean over a film of the size of ²H's C_Q at a hydroxyl's H at charge +2, in MHz", "methods_and_checks": ["Plane-wave PAW DFT in VASP 6.6.1, with the potentials In_d, Ga_d_GW, Zn, O and H, at 450 eV, in a periodic amorphous cell of about 72 metal atoms, made self-consistent at the one k-point (¼, ¼, ¼). Each run begins with a rough one in PBEsol, which in a charged cell gives a BRMIX warning, as it starts from neutral atoms. Every run is a single point at a structure that r²SCAN relaxed in our DFT code, in a cell that a learned potential had quenched. A defect's structure is a minimum from a search about one site. It needn't be the lowest there, nor its charge the stable one. The cell has one defect for about 100 O, and a uniform background cancels any charge. Its O are matched to the perfect film's by the least movement, which also names any vacant site, and a distance from the defect is from the nearest of that site and its H. r²SCAN and LAK are meta-GGAs, and HSE06 is a screened hybrid. A quadrupole coupling, as NMR sees it, is C_Q = eQV_zz/h, where V_zz is the largest principal value in size of the electric field gradient at the nucleus, with the atoms at rest and no spin. η is that tensor's asymmetry, from 0 to 1, and near 1 the sign of C_Q means little. Q is 2.85783 for ²H, −25.58 for ¹⁷O, 772 for ¹¹⁵In, 107 for ⁷¹Ga and 122 for ⁶⁷Zn, in mb (Pyykkö, Mol. Phys. 116, 1328, 2018), the last good to 8%. The cores are frozen, so their polarisation is left out. The atoms described are any H, any hydroxyl's O, the nearest metal to any H on metal and, where electrons are trapped, the nearby metal or pair of metals whose spheres gain most s electrons in r²SCAN. Beside an H, those must also match the metals that hold the electrons in our DFT code. If that leaves no O or no metal, the most changed one is added, which is that within 4 Å whose 1s level the defect moves most, up or down. In, Ga and Zn count as bonded to O within 2.65, 2.35 and 2.5 Å, and to H within 2.45, 2.2 and 2.25, and H to O within 1.3. Against PySCF's r²SCAN with all electrons in 11 small molecules, the gradients at In, Ga and Zn were on average 10 to 12% too small with the usual potentials, and 2 to 4% with semicore ones, which free the next s and p shells. With either they were about 4% too small at O, and 3% too large at H. In four cells of amorphous InGaZnO₄, semicore potentials raised In's by 10%, Ga's by 9% and Zn's by 4%. No value here is corrected for that. In five defects' cells with the usual potentials, a cutoff of 600 eV or four k-points moved an element's in r²SCAN by under 1% on average. No larger cell was tried, and no second code has repeated a film. Against seven measured couplings of Zn, Ga and O in crystalline oxides and hydroxides, r²SCAN's median miss was 20%, which misses our bar of 15%, LAK's 20% and HSE06's 18%. r²SCAN's were 20 to 26% too small at three Ga, 43% at the one Zn, and up to 17% too large at three O. With semicore potentials, which we tried afterwards, its median miss was 18%. We found none at In or H, or in a film. Sites with no such form, which can be most of them, give no value. Two sites that lead to one form count once, and a quantity is over those that have it in all its methods. The methods share their atoms, so they can agree on a difference that is only the sample's scatter."], "members": [{"member": "In:Ga:Zn = 1:0:2, cooled at 10 K/ps", "note": "Over 7 values, with a standard error of about 0.017.", "r²SCAN": 0.241, "LAK": 0.24, "HSE06": 0.242}, {"member": "In:Ga:Zn = 1:1:4, cooled at 10 K/ps", "note": "Over 6 values, with a standard error of about 0.010. In 1, the form relaxes to another structure in HSE06.", "r²SCAN": 0.263, "LAK": 0.262, "HSE06": 0.264}, {"member": "In:Ga:Zn = 0:1:2, cooled at 30 K/ps", "note": "Over 7 values, with a standard error of about 0.022. In 1, the form leaves a lasting rearrangement of the film.", "r²SCAN": 0.229, "LAK": 0.228, "HSE06": 0.23}], "agreement": {"margin": 0.032, "all methods": {"on_each_member's_sign": {"agree": 3, "disagree": 0}, "on_each_pair's_order": {"agree": 1, "disagree": 0, "too_close_to_tell": 2}}, "LAK against r²SCAN": {"on_each_member's_sign": {"agree": 3, "disagree": 0}, "on_each_pair's_order": {"agree": 1, "disagree": 0, "too_close_to_tell": 2}, "mean_difference": -0.001, "mean_absolute_difference_as_percent_of_the_mean_size": 0.4, "mean_absolute_difference_in_changes_between_members_as_percent_of_their_mean_size": null}, "HSE06 against r²SCAN": {"on_each_member's_sign": {"agree": 3, "disagree": 0}, "on_each_pair's_order": {"agree": 1, "disagree": 0, "too_close_to_tell": 2}, "mean_difference": 0.001, "mean_absolute_difference_as_percent_of_the_mean_size": 0.4, "mean_absolute_difference_in_changes_between_members_as_percent_of_their_mean_size": null}}}, {"quantity": "the mean over a film of the size of ²H's C_Q at an H on metal at charge +2, in MHz", "methods_and_checks": ["Plane-wave PAW DFT in VASP 6.6.1, with the potentials In_d, Ga_d_GW, Zn, O and H, at 450 eV, in a periodic amorphous cell of about 72 metal atoms, made self-consistent at the one k-point (¼, ¼, ¼). Each run begins with a rough one in PBEsol, which in a charged cell gives a BRMIX warning, as it starts from neutral atoms. Every run is a single point at a structure that r²SCAN relaxed in our DFT code, in a cell that a learned potential had quenched. A defect's structure is a minimum from a search about one site. It needn't be the lowest there, nor its charge the stable one. The cell has one defect for about 100 O, and a uniform background cancels any charge. Its O are matched to the perfect film's by the least movement, which also names any vacant site, and a distance from the defect is from the nearest of that site and its H. r²SCAN and LAK are meta-GGAs, and HSE06 is a screened hybrid. A quadrupole coupling, as NMR sees it, is C_Q = eQV_zz/h, where V_zz is the largest principal value in size of the electric field gradient at the nucleus, with the atoms at rest and no spin. η is that tensor's asymmetry, from 0 to 1, and near 1 the sign of C_Q means little. Q is 2.85783 for ²H, −25.58 for ¹⁷O, 772 for ¹¹⁵In, 107 for ⁷¹Ga and 122 for ⁶⁷Zn, in mb (Pyykkö, Mol. Phys. 116, 1328, 2018), the last good to 8%. The cores are frozen, so their polarisation is left out. The atoms described are any H, any hydroxyl's O, the nearest metal to any H on metal and, where electrons are trapped, the nearby metal or pair of metals whose spheres gain most s electrons in r²SCAN. Beside an H, those must also match the metals that hold the electrons in our DFT code. If that leaves no O or no metal, the most changed one is added, which is that within 4 Å whose 1s level the defect moves most, up or down. In, Ga and Zn count as bonded to O within 2.65, 2.35 and 2.5 Å, and to H within 2.45, 2.2 and 2.25, and H to O within 1.3. Against PySCF's r²SCAN with all electrons in 11 small molecules, the gradients at In, Ga and Zn were on average 10 to 12% too small with the usual potentials, and 2 to 4% with semicore ones, which free the next s and p shells. With either they were about 4% too small at O, and 3% too large at H. In four cells of amorphous InGaZnO₄, semicore potentials raised In's by 10%, Ga's by 9% and Zn's by 4%. No value here is corrected for that. In five defects' cells with the usual potentials, a cutoff of 600 eV or four k-points moved an element's in r²SCAN by under 1% on average. No larger cell was tried, and no second code has repeated a film. Against seven measured couplings of Zn, Ga and O in crystalline oxides and hydroxides, r²SCAN's median miss was 20%, which misses our bar of 15%, LAK's 20% and HSE06's 18%. r²SCAN's were 20 to 26% too small at three Ga, 43% at the one Zn, and up to 17% too large at three O. With semicore potentials, which we tried afterwards, its median miss was 18%. We found none at In or H, or in a film. Sites with no such form, which can be most of them, give no value. Two sites that lead to one form count once, and a quantity is over those that have it in all its methods. The methods share their atoms, so they can agree on a difference that is only the sample's scatter."], "members": [{"member": "In:Ga:Zn = 1:0:2, cooled at 10 K/ps", "note": "Over 7 values, with a standard error of about 0.003.", "r²SCAN": 0.045, "LAK": 0.047, "HSE06": 0.047}, {"member": "In:Ga:Zn = 1:1:4, cooled at 10 K/ps", "note": "Over 6 values, with a standard error of about 0.004. In 1, the form relaxes to another structure in HSE06.", "r²SCAN": 0.05, "LAK": 0.051, "HSE06": 0.052}, {"member": "In:Ga:Zn = 0:1:2, cooled at 30 K/ps", "note": "Over 7 values, with a standard error of about 0.007. In 1, the form leaves a lasting rearrangement of the film.", "r²SCAN": 0.059, "LAK": 0.061, "HSE06": 0.06}], "agreement": {"margin": 0.009, "all methods": {"on_each_member's_sign": {"agree": 3, "disagree": 0}, "on_each_pair's_order": {"agree": 1, "disagree": 0, "too_close_to_tell": 2}}, "LAK against r²SCAN": {"on_each_member's_sign": {"agree": 3, "disagree": 0}, "on_each_pair's_order": {"agree": 1, "disagree": 0, "too_close_to_tell": 2}, "mean_difference": 0.00167, "mean_absolute_difference_as_percent_of_the_mean_size": 3.2, "mean_absolute_difference_in_changes_between_members_as_percent_of_their_mean_size": 7.1}, "HSE06 against r²SCAN": {"on_each_member's_sign": {"agree": 3, "disagree": 0}, "on_each_pair's_order": {"agree": 1, "disagree": 0, "too_close_to_tell": 2}, "mean_difference": 0.00167, "mean_absolute_difference_as_percent_of_the_mean_size": 3.2, "mean_absolute_difference_in_changes_between_members_as_percent_of_their_mean_size": 7.1}}}, {"quantity": "the mean over a film of the size of ²H's C_Q at an H on metal at charge 0, in MHz", "methods_and_checks": ["Plane-wave PAW DFT in VASP 6.6.1, with the potentials In_d, Ga_d_GW, Zn, O and H, at 450 eV, in a periodic amorphous cell of about 72 metal atoms, made self-consistent at the one k-point (¼, ¼, ¼). Each run begins with a rough one in PBEsol, which in a charged cell gives a BRMIX warning, as it starts from neutral atoms. Every run is a single point at a structure that r²SCAN relaxed in our DFT code, in a cell that a learned potential had quenched. A defect's structure is a minimum from a search about one site. It needn't be the lowest there, nor its charge the stable one. The cell has one defect for about 100 O, and a uniform background cancels any charge. Its O are matched to the perfect film's by the least movement, which also names any vacant site, and a distance from the defect is from the nearest of that site and its H. r²SCAN and LAK are meta-GGAs, and HSE06 is a screened hybrid. A quadrupole coupling, as NMR sees it, is C_Q = eQV_zz/h, where V_zz is the largest principal value in size of the electric field gradient at the nucleus, with the atoms at rest and no spin. η is that tensor's asymmetry, from 0 to 1, and near 1 the sign of C_Q means little. Q is 2.85783 for ²H, −25.58 for ¹⁷O, 772 for ¹¹⁵In, 107 for ⁷¹Ga and 122 for ⁶⁷Zn, in mb (Pyykkö, Mol. Phys. 116, 1328, 2018), the last good to 8%. The cores are frozen, so their polarisation is left out. The atoms described are any H, any hydroxyl's O, the nearest metal to any H on metal and, where electrons are trapped, the nearby metal or pair of metals whose spheres gain most s electrons in r²SCAN. Beside an H, those must also match the metals that hold the electrons in our DFT code. If that leaves no O or no metal, the most changed one is added, which is that within 4 Å whose 1s level the defect moves most, up or down. In, Ga and Zn count as bonded to O within 2.65, 2.35 and 2.5 Å, and to H within 2.45, 2.2 and 2.25, and H to O within 1.3. Against PySCF's r²SCAN with all electrons in 11 small molecules, the gradients at In, Ga and Zn were on average 10 to 12% too small with the usual potentials, and 2 to 4% with semicore ones, which free the next s and p shells. With either they were about 4% too small at O, and 3% too large at H. In four cells of amorphous InGaZnO₄, semicore potentials raised In's by 10%, Ga's by 9% and Zn's by 4%. No value here is corrected for that. In five defects' cells with the usual potentials, a cutoff of 600 eV or four k-points moved an element's in r²SCAN by under 1% on average. No larger cell was tried, and no second code has repeated a film. Against seven measured couplings of Zn, Ga and O in crystalline oxides and hydroxides, r²SCAN's median miss was 20%, which misses our bar of 15%, LAK's 20% and HSE06's 18%. r²SCAN's were 20 to 26% too small at three Ga, 43% at the one Zn, and up to 17% too large at three O. With semicore potentials, which we tried afterwards, its median miss was 18%. We found none at In or H, or in a film. Sites with no such form, which can be most of them, give no value. Two sites that lead to one form count once, and a quantity is over those that have it in all its methods. The methods share their atoms, so they can agree on a difference that is only the sample's scatter."], "members": [{"member": "In:Ga:Zn = 1:0:2, cooled at 10 K/ps", "note": "Over 16 values, with a standard error of about 0.004. In 2, the form lies over another that a wider search found at its site. In 4, the form leaves a lasting rearrangement of the film.", "r²SCAN": 0.051, "LAK": 0.052, "HSE06": 0.052}, {"member": "In:Ga:Zn = 1:1:4, cooled at 10 K/ps", "note": "Over 12 values, with a standard error of about 0.004. In 4, the form leaves a lasting rearrangement of the film.", "r²SCAN": 0.06, "LAK": 0.062, "HSE06": 0.062}, {"member": "In:Ga:Zn = 0:1:2, cooled at 30 K/ps", "note": "Over 14 values, with a standard error of about 0.005. In 6, the form leaves a lasting rearrangement of the film.", "r²SCAN": 0.066, "LAK": 0.068, "HSE06": 0.067}], "agreement": {"margin": 0.007, "all methods": {"on_each_member's_sign": {"agree": 3, "disagree": 0}, "on_each_pair's_order": {"agree": 2, "disagree": 0, "too_close_to_tell": 1}}, "LAK against r²SCAN": {"on_each_member's_sign": {"agree": 3, "disagree": 0}, "on_each_pair's_order": {"agree": 2, "disagree": 0, "too_close_to_tell": 1}, "mean_difference": 0.00167, "mean_absolute_difference_as_percent_of_the_mean_size": 2.8, "mean_absolute_difference_in_changes_between_members_as_percent_of_their_mean_size": 6.7}, "HSE06 against r²SCAN": {"on_each_member's_sign": {"agree": 3, "disagree": 0}, "on_each_pair's_order": {"agree": 2, "disagree": 0, "too_close_to_tell": 1}, "mean_difference": 0.00133, "mean_absolute_difference_as_percent_of_the_mean_size": 2.3, "mean_absolute_difference_in_changes_between_members_as_percent_of_their_mean_size": 6.7}}}, {"quantity": "the mean over a film of the size of ¹⁷O's C_Q at a hydroxyl's O at charge +2, in MHz", "methods_and_checks": ["Plane-wave PAW DFT in VASP 6.6.1, with the potentials In_d, Ga_d_GW, Zn, O and H, at 450 eV, in a periodic amorphous cell of about 72 metal atoms, made self-consistent at the one k-point (¼, ¼, ¼). Each run begins with a rough one in PBEsol, which in a charged cell gives a BRMIX warning, as it starts from neutral atoms. Every run is a single point at a structure that r²SCAN relaxed in our DFT code, in a cell that a learned potential had quenched. A defect's structure is a minimum from a search about one site. It needn't be the lowest there, nor its charge the stable one. The cell has one defect for about 100 O, and a uniform background cancels any charge. Its O are matched to the perfect film's by the least movement, which also names any vacant site, and a distance from the defect is from the nearest of that site and its H. r²SCAN and LAK are meta-GGAs, and HSE06 is a screened hybrid. A quadrupole coupling, as NMR sees it, is C_Q = eQV_zz/h, where V_zz is the largest principal value in size of the electric field gradient at the nucleus, with the atoms at rest and no spin. η is that tensor's asymmetry, from 0 to 1, and near 1 the sign of C_Q means little. Q is 2.85783 for ²H, −25.58 for ¹⁷O, 772 for ¹¹⁵In, 107 for ⁷¹Ga and 122 for ⁶⁷Zn, in mb (Pyykkö, Mol. Phys. 116, 1328, 2018), the last good to 8%. The cores are frozen, so their polarisation is left out. The atoms described are any H, any hydroxyl's O, the nearest metal to any H on metal and, where electrons are trapped, the nearby metal or pair of metals whose spheres gain most s electrons in r²SCAN. Beside an H, those must also match the metals that hold the electrons in our DFT code. If that leaves no O or no metal, the most changed one is added, which is that within 4 Å whose 1s level the defect moves most, up or down. In, Ga and Zn count as bonded to O within 2.65, 2.35 and 2.5 Å, and to H within 2.45, 2.2 and 2.25, and H to O within 1.3. Against PySCF's r²SCAN with all electrons in 11 small molecules, the gradients at In, Ga and Zn were on average 10 to 12% too small with the usual potentials, and 2 to 4% with semicore ones, which free the next s and p shells. With either they were about 4% too small at O, and 3% too large at H. In four cells of amorphous InGaZnO₄, semicore potentials raised In's by 10%, Ga's by 9% and Zn's by 4%. No value here is corrected for that. In five defects' cells with the usual potentials, a cutoff of 600 eV or four k-points moved an element's in r²SCAN by under 1% on average. No larger cell was tried, and no second code has repeated a film. Against seven measured couplings of Zn, Ga and O in crystalline oxides and hydroxides, r²SCAN's median miss was 20%, which misses our bar of 15%, LAK's 20% and HSE06's 18%. r²SCAN's were 20 to 26% too small at three Ga, 43% at the one Zn, and up to 17% too large at three O. With semicore potentials, which we tried afterwards, its median miss was 18%. We found none at In or H, or in a film. Sites with no such form, which can be most of them, give no value. Two sites that lead to one form count once, and a quantity is over those that have it in all its methods. The methods share their atoms, so they can agree on a difference that is only the sample's scatter."], "members": [{"member": "In:Ga:Zn = 1:0:2, cooled at 10 K/ps", "note": "Over 7 values, with a standard error of about 0.32.", "r²SCAN": 5.41, "LAK": 5.63, "HSE06": 5.47}, {"member": "In:Ga:Zn = 1:1:4, cooled at 10 K/ps", "note": "Over 6 values, with a standard error of about 0.27. In 1, the form relaxes to another structure in HSE06.", "r²SCAN": 5.59, "LAK": 5.87, "HSE06": 5.64}, {"member": "In:Ga:Zn = 0:1:2, cooled at 30 K/ps", "note": "Over 7 values, with a standard error of about 0.30. In 1, the form leaves a lasting rearrangement of the film.", "r²SCAN": 5.46, "LAK": 5.55, "HSE06": 5.56}], "agreement": {"margin": 0.45, "all methods": {"on_each_member's_sign": {"agree": 3, "disagree": 0}, "on_each_pair's_order": {"agree": 0, "disagree": 0, "too_close_to_tell": 3}}, "LAK against r²SCAN": {"on_each_member's_sign": {"agree": 3, "disagree": 0}, "on_each_pair's_order": {"agree": 0, "disagree": 0, "too_close_to_tell": 3}, "mean_difference": 0.197, "mean_absolute_difference_as_percent_of_the_mean_size": 3.6, "mean_absolute_difference_in_changes_between_members_as_percent_of_their_mean_size": null}, "HSE06 against r²SCAN": {"on_each_member's_sign": {"agree": 3, "disagree": 0}, "on_each_pair's_order": {"agree": 0, "disagree": 0, "too_close_to_tell": 3}, "mean_difference": 0.07, "mean_absolute_difference_as_percent_of_the_mean_size": 1.3, "mean_absolute_difference_in_changes_between_members_as_percent_of_their_mean_size": null}}}, {"quantity": "the mean over a film of the size of ¹⁷O's C_Q at the most changed O within 4 Å at charge 0, in MHz", "methods_and_checks": ["Plane-wave PAW DFT in VASP 6.6.1, with the potentials In_d, Ga_d_GW, Zn, O and H, at 450 eV, in a periodic amorphous cell of about 72 metal atoms, made self-consistent at the one k-point (¼, ¼, ¼). Each run begins with a rough one in PBEsol, which in a charged cell gives a BRMIX warning, as it starts from neutral atoms. Every run is a single point at a structure that r²SCAN relaxed in our DFT code, in a cell that a learned potential had quenched. A defect's structure is a minimum from a search about one site. It needn't be the lowest there, nor its charge the stable one. The cell has one defect for about 100 O, and a uniform background cancels any charge. Its O are matched to the perfect film's by the least movement, which also names any vacant site, and a distance from the defect is from the nearest of that site and its H. r²SCAN and LAK are meta-GGAs, and HSE06 is a screened hybrid. A quadrupole coupling, as NMR sees it, is C_Q = eQV_zz/h, where V_zz is the largest principal value in size of the electric field gradient at the nucleus, with the atoms at rest and no spin. η is that tensor's asymmetry, from 0 to 1, and near 1 the sign of C_Q means little. Q is 2.85783 for ²H, −25.58 for ¹⁷O, 772 for ¹¹⁵In, 107 for ⁷¹Ga and 122 for ⁶⁷Zn, in mb (Pyykkö, Mol. Phys. 116, 1328, 2018), the last good to 8%. The cores are frozen, so their polarisation is left out. The atoms described are any H, any hydroxyl's O, the nearest metal to any H on metal and, where electrons are trapped, the nearby metal or pair of metals whose spheres gain most s electrons in r²SCAN. Beside an H, those must also match the metals that hold the electrons in our DFT code. If that leaves no O or no metal, the most changed one is added, which is that within 4 Å whose 1s level the defect moves most, up or down. In, Ga and Zn count as bonded to O within 2.65, 2.35 and 2.5 Å, and to H within 2.45, 2.2 and 2.25, and H to O within 1.3. Against PySCF's r²SCAN with all electrons in 11 small molecules, the gradients at In, Ga and Zn were on average 10 to 12% too small with the usual potentials, and 2 to 4% with semicore ones, which free the next s and p shells. With either they were about 4% too small at O, and 3% too large at H. In four cells of amorphous InGaZnO₄, semicore potentials raised In's by 10%, Ga's by 9% and Zn's by 4%. No value here is corrected for that. In five defects' cells with the usual potentials, a cutoff of 600 eV or four k-points moved an element's in r²SCAN by under 1% on average. No larger cell was tried, and no second code has repeated a film. Against seven measured couplings of Zn, Ga and O in crystalline oxides and hydroxides, r²SCAN's median miss was 20%, which misses our bar of 15%, LAK's 20% and HSE06's 18%. r²SCAN's were 20 to 26% too small at three Ga, 43% at the one Zn, and up to 17% too large at three O. With semicore potentials, which we tried afterwards, its median miss was 18%. We found none at In or H, or in a film. Sites with no such form, which can be most of them, give no value. Two sites that lead to one form count once, and a quantity is over those that have it in all its methods. The methods share their atoms, so they can agree on a difference that is only the sample's scatter."], "members": [{"member": "In:Ga:Zn = 1:0:2, cooled at 10 K/ps", "note": "Over 8 values, with a standard error of about 0.45. In 1, the form lies over another that a wider search found at its site. In 2, the form leaves a lasting rearrangement of the film.", "r²SCAN": 3.62, "LAK": 3.42, "HSE06": 3.79}, {"member": "In:Ga:Zn = 1:1:4, cooled at 10 K/ps", "note": "Over 6 values, with a standard error of about 0.19. In 2, the form leaves a lasting rearrangement of the film.", "r²SCAN": 2.49, "LAK": 2.38, "HSE06": 2.58}, {"member": "In:Ga:Zn = 0:1:2, cooled at 30 K/ps", "note": "Over 7 values, with a standard error of about 0.38. In 3, the form leaves a lasting rearrangement of the film.", "r²SCAN": 3.28, "LAK": 3.08, "HSE06": 3.41}], "agreement": {"margin": 0.63, "all methods": {"on_each_member's_sign": {"agree": 3, "disagree": 0}, "on_each_pair's_order": {"agree": 2, "disagree": 0, "too_close_to_tell": 1}}, "LAK against r²SCAN": {"on_each_member's_sign": {"agree": 3, "disagree": 0}, "on_each_pair's_order": {"agree": 2, "disagree": 0, "too_close_to_tell": 1}, "mean_difference": -0.17, "mean_absolute_difference_as_percent_of_the_mean_size": 5.4, "mean_absolute_difference_in_changes_between_members_as_percent_of_their_mean_size": 8.0}, "HSE06 against r²SCAN": {"on_each_member's_sign": {"agree": 3, "disagree": 0}, "on_each_pair's_order": {"agree": 2, "disagree": 0, "too_close_to_tell": 1}, "mean_difference": 0.13, "mean_absolute_difference_as_percent_of_the_mean_size": 4.2, "mean_absolute_difference_in_changes_between_members_as_percent_of_their_mean_size": 7.1}}}, {"quantity": "the mean over a film of the size of ⁶⁷Zn's C_Q at the nearest metal to an H on metal at charge 0, in MHz", "methods_and_checks": ["Plane-wave PAW DFT in VASP 6.6.1, with the potentials In_d, Ga_d_GW, Zn, O and H, at 450 eV, in a periodic amorphous cell of about 72 metal atoms, made self-consistent at the one k-point (¼, ¼, ¼). Each run begins with a rough one in PBEsol, which in a charged cell gives a BRMIX warning, as it starts from neutral atoms. Every run is a single point at a structure that r²SCAN relaxed in our DFT code, in a cell that a learned potential had quenched. A defect's structure is a minimum from a search about one site. It needn't be the lowest there, nor its charge the stable one. The cell has one defect for about 100 O, and a uniform background cancels any charge. Its O are matched to the perfect film's by the least movement, which also names any vacant site, and a distance from the defect is from the nearest of that site and its H. r²SCAN and LAK are meta-GGAs, and HSE06 is a screened hybrid. A quadrupole coupling, as NMR sees it, is C_Q = eQV_zz/h, where V_zz is the largest principal value in size of the electric field gradient at the nucleus, with the atoms at rest and no spin. η is that tensor's asymmetry, from 0 to 1, and near 1 the sign of C_Q means little. Q is 2.85783 for ²H, −25.58 for ¹⁷O, 772 for ¹¹⁵In, 107 for ⁷¹Ga and 122 for ⁶⁷Zn, in mb (Pyykkö, Mol. Phys. 116, 1328, 2018), the last good to 8%. The cores are frozen, so their polarisation is left out. The atoms described are any H, any hydroxyl's O, the nearest metal to any H on metal and, where electrons are trapped, the nearby metal or pair of metals whose spheres gain most s electrons in r²SCAN. Beside an H, those must also match the metals that hold the electrons in our DFT code. If that leaves no O or no metal, the most changed one is added, which is that within 4 Å whose 1s level the defect moves most, up or down. In, Ga and Zn count as bonded to O within 2.65, 2.35 and 2.5 Å, and to H within 2.45, 2.2 and 2.25, and H to O within 1.3. Against PySCF's r²SCAN with all electrons in 11 small molecules, the gradients at In, Ga and Zn were on average 10 to 12% too small with the usual potentials, and 2 to 4% with semicore ones, which free the next s and p shells. With either they were about 4% too small at O, and 3% too large at H. In four cells of amorphous InGaZnO₄, semicore potentials raised In's by 10%, Ga's by 9% and Zn's by 4%. No value here is corrected for that. In five defects' cells with the usual potentials, a cutoff of 600 eV or four k-points moved an element's in r²SCAN by under 1% on average. No larger cell was tried, and no second code has repeated a film. Against seven measured couplings of Zn, Ga and O in crystalline oxides and hydroxides, r²SCAN's median miss was 20%, which misses our bar of 15%, LAK's 20% and HSE06's 18%. r²SCAN's were 20 to 26% too small at three Ga, 43% at the one Zn, and up to 17% too large at three O. With semicore potentials, which we tried afterwards, its median miss was 18%. We found none at In or H, or in a film. Sites with no such form, which can be most of them, give no value. Two sites that lead to one form count once, and a quantity is over those that have it in all its methods. The methods share their atoms, so they can agree on a difference that is only the sample's scatter."], "members": [{"member": "In:Ga:Zn = 1:0:2, cooled at 10 K/ps", "note": "Over 13 values, with a standard error of about 1.6. In 2, the form lies over another that a wider search found at its site. In 3, the form leaves a lasting rearrangement of the film.", "r²SCAN": 18.0, "LAK": 18.3, "HSE06": 18.5}, {"member": "In:Ga:Zn = 1:1:4, cooled at 10 K/ps", "note": "Over 7 values, with a standard error of about 1.4. In 2, the form leaves a lasting rearrangement of the film.", "r²SCAN": 14.4, "LAK": 14.7, "HSE06": 14.9}, {"member": "In:Ga:Zn = 0:1:2, cooled at 30 K/ps", "note": "Over 7 values, with a standard error of about 5.0. In 3, the form leaves a lasting rearrangement of the film.", "r²SCAN": 25.4, "LAK": 25.7, "HSE06": 26.2}], "agreement": {"margin": 7.0, "all methods": {"on_each_member's_sign": {"agree": 3, "disagree": 0}, "on_each_pair's_order": {"agree": 2, "disagree": 0, "too_close_to_tell": 1}}, "LAK against r²SCAN": {"on_each_member's_sign": {"agree": 3, "disagree": 0}, "on_each_pair's_order": {"agree": 2, "disagree": 0, "too_close_to_tell": 1}, "mean_difference": 0.3, "mean_absolute_difference_as_percent_of_the_mean_size": 1.6, "mean_absolute_difference_in_changes_between_members_as_percent_of_their_mean_size": 0.0}, "HSE06 against r²SCAN": {"on_each_member's_sign": {"agree": 3, "disagree": 0}, "on_each_pair's_order": {"agree": 2, "disagree": 0, "too_close_to_tell": 1}, "mean_difference": 0.6, "mean_absolute_difference_as_percent_of_the_mean_size": 3.1, "mean_absolute_difference_in_changes_between_members_as_percent_of_their_mean_size": 2.7}}}, {"quantity": "the mean over a film of the size of ⁷¹Ga's C_Q at the nearest metal to an H on metal at charge 0, in MHz", "methods_and_checks": ["Plane-wave PAW DFT in VASP 6.6.1, with the potentials In_d, Ga_d_GW, Zn, O and H, at 450 eV, in a periodic amorphous cell of about 72 metal atoms, made self-consistent at the one k-point (¼, ¼, ¼). Each run begins with a rough one in PBEsol, which in a charged cell gives a BRMIX warning, as it starts from neutral atoms. Every run is a single point at a structure that r²SCAN relaxed in our DFT code, in a cell that a learned potential had quenched. A defect's structure is a minimum from a search about one site. It needn't be the lowest there, nor its charge the stable one. The cell has one defect for about 100 O, and a uniform background cancels any charge. Its O are matched to the perfect film's by the least movement, which also names any vacant site, and a distance from the defect is from the nearest of that site and its H. r²SCAN and LAK are meta-GGAs, and HSE06 is a screened hybrid. A quadrupole coupling, as NMR sees it, is C_Q = eQV_zz/h, where V_zz is the largest principal value in size of the electric field gradient at the nucleus, with the atoms at rest and no spin. η is that tensor's asymmetry, from 0 to 1, and near 1 the sign of C_Q means little. Q is 2.85783 for ²H, −25.58 for ¹⁷O, 772 for ¹¹⁵In, 107 for ⁷¹Ga and 122 for ⁶⁷Zn, in mb (Pyykkö, Mol. Phys. 116, 1328, 2018), the last good to 8%. The cores are frozen, so their polarisation is left out. The atoms described are any H, any hydroxyl's O, the nearest metal to any H on metal and, where electrons are trapped, the nearby metal or pair of metals whose spheres gain most s electrons in r²SCAN. Beside an H, those must also match the metals that hold the electrons in our DFT code. If that leaves no O or no metal, the most changed one is added, which is that within 4 Å whose 1s level the defect moves most, up or down. In, Ga and Zn count as bonded to O within 2.65, 2.35 and 2.5 Å, and to H within 2.45, 2.2 and 2.25, and H to O within 1.3. Against PySCF's r²SCAN with all electrons in 11 small molecules, the gradients at In, Ga and Zn were on average 10 to 12% too small with the usual potentials, and 2 to 4% with semicore ones, which free the next s and p shells. With either they were about 4% too small at O, and 3% too large at H. In four cells of amorphous InGaZnO₄, semicore potentials raised In's by 10%, Ga's by 9% and Zn's by 4%. No value here is corrected for that. In five defects' cells with the usual potentials, a cutoff of 600 eV or four k-points moved an element's in r²SCAN by under 1% on average. No larger cell was tried, and no second code has repeated a film. Against seven measured couplings of Zn, Ga and O in crystalline oxides and hydroxides, r²SCAN's median miss was 20%, which misses our bar of 15%, LAK's 20% and HSE06's 18%. r²SCAN's were 20 to 26% too small at three Ga, 43% at the one Zn, and up to 17% too large at three O. With semicore potentials, which we tried afterwards, its median miss was 18%. We found none at In or H, or in a film. Sites with no such form, which can be most of them, give no value. Two sites that lead to one form count once, and a quantity is over those that have it in all its methods. The methods share their atoms, so they can agree on a difference that is only the sample's scatter."], "members": [{"member": "In:Ga:Zn = 1:1:4, cooled at 10 K/ps", "note": "Over 4 values, with a standard error of about 2.9. In 2, the form leaves a lasting rearrangement of the film.", "r²SCAN": 11.5, "LAK": 11.4, "HSE06": 12.1}, {"member": "In:Ga:Zn = 0:1:2, cooled at 30 K/ps", "note": "Over 7 values, with a standard error of about 1.4. In 3, the form leaves a lasting rearrangement of the film.", "r²SCAN": 17.0, "LAK": 17.0, "HSE06": 17.4}], "agreement": {"margin": 4.1, "all methods": {"on_each_member's_sign": {"agree": 2, "disagree": 0}, "on_each_pair's_order": {"agree": 1, "disagree": 0}}, "LAK against r²SCAN": {"on_each_member's_sign": {"agree": 2, "disagree": 0}, "on_each_pair's_order": {"agree": 1, "disagree": 0}, "mean_difference": -0.05, "mean_absolute_difference_as_percent_of_the_mean_size": 0.4, "mean_absolute_difference_in_changes_between_members_as_percent_of_their_mean_size": 1.8}, "HSE06 against r²SCAN": {"on_each_member's_sign": {"agree": 2, "disagree": 0}, "on_each_pair's_order": {"agree": 1, "disagree": 0}, "mean_difference": 0.5, "mean_absolute_difference_as_percent_of_the_mean_size": 3.5, "mean_absolute_difference_in_changes_between_members_as_percent_of_their_mean_size": 3.6}}}]}